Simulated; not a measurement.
{"formula": "US4Cl", "space_group": "P-1", "property": "effective masses", "method": {"name": "r²SCAN+rVV10 without spin–orbit coupling or phonons, as the bare bands' conductivity masses, averaged over each edge's carriers at 300 K", "program": "The DFT code and BoltzTraP2 26.3.1"}, "notes": ["The layers lie in the ab plane.", "A carrier's mass is the harmonic mean over directions.", "The distance to the next band is the least at one k-point, among the states within 0.1 eV of the edge.", "The moments are held in their order, which a real crystal may have lost at 300 K. Another order, even of nearly the same energy, can halve or double a heavy mass.", "Values are capped at 50 mₑ. A heavier mass is only rough, and the interpolation's noise can make it far too light.", "In reality an actinide's 5f bands are much changed by spin–orbit coupling and by correlation, which are left out, so the figures for any edge that is made of them are only a rough guide.", "The remaining notes are on the crystal's structure and ground state.", "A partly filled 5f shell has several states in r²SCAN, and a calculation can end in one that is up to 0.1 eV per atom above the lowest, with another gap and another ranking of the magnetic orders. An order of the 5f electrons can distort a crystal far more here than it really does: in our tests it strained a cubic one by 3.5%.", "The ground state's moments on uranium are the spins alone, without the orbital moments that spin–orbit coupling brings. The real moments on uranium, and their order, may be quite different, or they may vanish.", "r²SCAN puts the filled 5f levels of uranium too high and the empty ones too low, so the real gap may be much wider than r²SCAN's.", "With spin–orbit coupling a gap in r²SCAN+rVV10 is usually too narrow, so it needn't be nearer the real one than the gap without.", "r²SCAN+rVV10 can choose the wrong magnetic order, or give one to a crystal that really has none."], "caution": "Some of these results are doubtful; see the notes after them.", "structure": {"cell": {"a": 3.734, "b": 5.786, "c": 6.961, "alpha": 75.71, "beta": 75.07, "gamma": 89.75}, "sites": [["U", "1a", 0, 0, 0], ["S", "2i", 0.3416, 0.0987, 0.27], ["S", "2i", 0.3972, 0.7466, 0.2791], ["Cl", "1c", 0, 0.5, 0]], "relaxed_in": "r²SCAN+rVV10", "starting_structure": "a guess, made by putting other elements into another crystal's structure, and relaxing or resizing it with learned potentials"}, "values": {"electron_mass_mₑ": 6.5, "electron_masses_by_direction_mₑ": {"at 3° from a": 2.4, "at 18° from the normal to the ab plane": 28, "at 3° from the normal to the ac plane": "over 50"}, "electron_mass_within_layers_mₑ": 4.7, "electron_density_of_states_mass_mₑ": 8.4, "effective_density_of_conduction_states_at_300_K_per_cm3": 6.1e+20, "distance_to_the_next_conduction_band_of_its_spin_eV": 0.06, "hole_mass_mₑ": 3.6, "hole_masses_by_direction_mₑ": {"along a": 1.2, "at 15° from c": "over 50", "at 3° from the normal to the ac plane": "over 50"}, "hole_mass_within_layers_mₑ": 2.5, "hole_density_of_states_mass_mₑ": 7.1, "effective_density_of_valence_states_at_300_K_per_cm3": 4.8e+20, "distance_to_the_next_valence_band_of_its_spin_eV": 0.11}, "ground_state": {"method": "r²SCAN+rVV10", "program": "dft", "energy_above_hull_meV_per_atom": 45, "magnetic_order": "antiferromagnetic", "kind_of_order_is_decided_in_this_method": false}, "notes_on_the_results": {"notes": ["Electrons: 2.41 mₑ at 3° from a, 27.7 at 18° from the normal to the ab plane and 130 at 3° from the normal to the ac plane, with a harmonic mean of 6.54. Within the layers the mass runs from 2.42 mₑ along a to 95 along b, with a harmonic mean of 4.71, or 4.61 with the heavier counted as 50. Their density-of-states mass, with all bands and valleys, is 8.40 mₑ. At the edge's own wavevector, the next band of its spin lies 0.23 eV higher. Among the states within 0.1 eV of the edge, that vertical distance falls to about 0.06 eV.", "Holes: 1.25 mₑ along a, 51 at 15° from c and 310 at 3° from the normal to the ac plane, with a harmonic mean of 3.64. Within the layers the mass runs from 1.25 mₑ along a to 210 along b, with a harmonic mean of 2.48, or 2.44 with the heavier counted as 50. Their density-of-states mass, with all bands and valleys, is 7.14 mₑ. At the edge's own wavevector, the next band of its spin lies 0.43 eV lower. Among the states within 0.1 eV of the edge, that vertical distance falls to about 0.11 eV.", "The gap of these bands, 0.76 eV, is well under HSE06's, 1.73, so their edges may be other states than the real ones, or have other shapes.", "The magnetic cell is twice as large as the crystal's primitive cell. That folds the bands, so the next band can be the same one, brought from another wavevector.", "The remaining notes are on the crystal's structure and ground state.", "The crystal's relaxation began in space group C2/c with 12 atoms in the primitive cell, and didn't keep that symmetry.", "The magnetic order is undecided, since the lowest states are too close to rank with confidence.", "The gap depends on the order: in r²SCAN+rVV10 and on the same k-points, another state, with a net moment of 1.0 μB per formula unit, has a gap that is 0.16 eV narrower."], "on_the_method": {"known_error": "We have no test on magnets or on bands as narrow as its electrons' and holes', whose masses depend strongly on the functional, and whose real carriers often hop as small polarons."}}, "run_times": {"this_property": ["r²SCAN+rVV10 single point with band energies, 6 runs (12 atoms, 160 k-points, spin-polarised): from 12 s (bands at 1 k-point) to 33 s (bands at 320 k-points) on 16 vCPUs (AMD EPYC), summing to 2.0 min.", "BoltzTraP2, band interpolation and Boltzmann transport (12 atoms, 12 bands, 643 irreducible k-points): 13 s on 4 vCPUs (AMD EPYC).", "Together these used 33 vCPU-minutes."]}}